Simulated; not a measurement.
{"formula": "InV4Se8", "space_group": "F-43m", "property": "relaxed structure and formation energy", "method": {"name": "r²SCAN", "program": "dft", "known_error": "On compounds other than oxides and halides in our tests, it missed measured formation enthalpies by 0.06 eV per atom and volumes by 1.6% on average. Its competing phases and elements may have used any of our builds. Put on one zero, their energies agreed within 0.13 meV per atom in nine of ten, but about one magnetic run in fifty ended in another state."}, "notes": ["A learned potential took the relaxation's first steps, and DFT finished it. No distortion of lower symmetry was looked for, except any that an order of spins or orbitals brings, so the crystal may be unstable against one.", "The hull is built from a list of measured and predicted phases of these elements, in the same method. Most of those were relaxed by a learned potential and then loosely by DFT, which in a few left the potential's cell as it was.", "In our tests the cohesive energies of 22 transition metals missed by 0.4 eV per atom on average, and a compound carries its elements' errors in proportion.", "A label such as Se1 counts that element's sites, in the structure's order.", "The formation energy is relative to tetragonal In, bcc V and trigonal Se.", "Our list of phases has no other structure of this formula, so none was compared.", "r²SCAN can choose the wrong magnetic order, or give one to a crystal that really has none."], "caution": "Some of these results are doubtful; see the notes after them.", "values": {"formation_energy_eV_per_atom": -0.926, "energy_above_hull_meV_per_atom": 0, "cohesive_energy_eV_per_atom": 4.1, "band_gap_eV": 0.21, "gap_is_direct": false, "least_direct_gap_eV": 0.33, "density_g_per_cm3": 5.44, "volume_Å3_per_atom": 22.3, "magnetic_order": "ferromagnetic", "kind_of_order_is_decided_in_this_method": true, "net_moment_μB_per_formula_unit": 7.0, "dimensions_of_bonding": 3, "is_polar": false, "nearest_neighbours_Å": {"V–Se": 2.47, "In–Se": 2.56}, "neighbours": {"In": "4 Se at 2.56 Å [InSe₄ tetrahedron]", "V": "6 Se (3 at 2.47 and 3 at 2.67 Å) and 3 V at 3.25 Å [VSe₆ octahedron, angles 75 to 97°]", "Se1": "1 In at 2.56 Å and 3 V at 2.67 Å", "Se2": "3 V at 2.47 Å"}, "lowest_mixture_of_other_formulas": [{"formula": "V5Se8", "space_group": "C2/m", "share_of_atoms": 0.793, "formation_energy_eV_per_atom": -0.98, "structure_is_from": "the Materials Project"}, {"formula": "In2Se3", "space_group": "P6_1", "share_of_atoms": 0.192, "formation_energy_eV_per_atom": -0.692, "structure_is_from": "the Materials Project"}, {"formula": "V2Se9", "space_group": "C2/c", "share_of_atoms": 0.015, "formation_energy_eV_per_atom": -0.478, "structure_is_from": "the Materials Project"}], "energy_above_that_mixture_meV_per_atom": -8}, "structure": {"cell": {"a": 10.506}, "sites": [["In", "4a", 0, 0, 0], ["V", "16e", 0.3907, 0.3907, 0.3907], ["Se", "16e", 0.1406, 0.1406, 0.1406], ["Se", "16e", 0.6249, 0.6249, 0.6249]], "relaxed_in": "r²SCAN", "before_relaxation": {"source": "a calculated one, made by putting other elements into a structure from the Materials Project or the Crystallography Open Database and relaxing it with the learned potential PET-OMat", "space_group": "F-43m", "cell": {"a": 10.497}, "sites": [["In", "4a", 0, 0, 0], ["V", "16e", 0.3934, 0.3934, 0.3934], ["Se", "16e", 0.142, 0.142, 0.142], ["Se", "16e", 0.6269, 0.6269, 0.6269]]}}, "notes_on_the_results": {"notes": ["Through its 4 Se, In shares corners with 12 V. Through its 6 Se, V shares edges with 6 V, and corners with 3 In.", "The relaxed crystal is itself among the listed phases, one built by analogy with a form of GaV₄Se₈.", "A distortion to a lower symmetry strains the crystal by up to 0.6% and shifts atoms by up to 0.04 Å, which is averaged out in the structure that is given. Before that averaging, 3/4 of V has 6 Se at 2.47 to 2.68 Å and 1/4 has 6 Se (3 at 2.47 and 3 at 2.68 Å).", "The band gap runs from the top of the valence bands at X in the majority spin to the bottom of the conduction bands at Γ in the other. The least direct gap within one spin lies at L.", "Calculated moments can open a gap as narrow as this crystal's in one that is really a metal, as r²SCAN's do in TaSe₂, though a real gap may also be wider."]}, "run_times": {"relaxation_and_ground_state": ["The learned potential PET-OMat, first guess at the structure, which DFT may not use (13 atoms): 7 s on 4 vCPUs (Intel Xeon).", "r²SCAN single point, 9 runs (13 atoms, spin-polarised): from 10 s (3×3×3 k-mesh) to 79 s (7×7×7 k-mesh) on 4 vCPUs, summing to 4.7 min.", "r²SCAN single point, 2 runs (13 atoms, spin-polarised): 10 s (4×4×4 k-mesh, light settings) and 19 s (8×8×8 k-mesh) on 16 vCPUs (AMD EPYC).", "r²SCAN relaxation, 4 runs (spin-polarised): from 14 s (13 atoms, 5×5×5 k-mesh, 6 steps) to 82 s (26 atoms, 64 k-points, 7 steps) on 16 vCPUs (AMD EPYC), summing to 2.2 min.", "r²SCAN single point, 2 runs (13 atoms, 6×6×6 k-mesh, light settings): 11 s and 18 s (spin-polarised) on 4 vCPUs (AMD EPYC).", "r²SCAN single point, 12 runs (spin-polarised): from 12 s (13 atoms, 196 k-points, light settings) to 54 s (26 atoms, 256 k-points) on 16 vCPUs (AMD EPYC), summing to 5.2 min.", "r²SCAN single point, 3 runs (spin-polarised, light settings): from 28 s (13 atoms, 196 k-points) to 3.8 min (13 atoms, 6×6×6 k-mesh) on 16 vCPUs (AMD EPYC), summing to 5.1 min.", "r²SCAN single point (13 atoms, 4×4×4 k-mesh, spin-polarised, light settings): 71 s on 4 vCPUs (AMD EPYC).", "r²SCAN relaxation (26 atoms, 32 k-points, spin-polarised, 6 steps): 2.6 min on 16 vCPUs (AMD EPYC).", "r²SCAN single point with band energies, 2 runs (13 atoms, 5×5×5 k-mesh, spin-polarised): 43 s (bands at 37 k-points) and 56 s (bands at 62 k-points) on 4 vCPUs (Intel Xeon 6975P-C).", "Together these used 4.7 vCPU-hours."]}}